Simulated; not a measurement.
{"formula": "CePu2O4", "space_group": "Fd-3m", "property": "Bader charges", "method": {"name": "r²SCAN+U (U = 1 eV on Ce and 1 eV on Pu), with Bader's analysis of the density", "program": "our DFT code", "known_error": "In our tests on over 100 crystals, our DFT code's and VASP's mean charges of an element differed by 0.01 e in the median, and by about 0.3 e at most, in perchlorates, where our DFT code's match a calculation with all the electrons."}, "notes": ["A Bader charge is not an oxidation state: in a salt it's usually smaller, and in an alloy it also counts how the atoms share the space.", "Our own script averages the atoms' charges, and gives any maximum of the density on a bond between two like atoms of a non-metal or metalloid to those atoms.", "Electrons between the atoms, as in an electride, count as an atom's unless the density has a maximum there.", "The values leave out spin–orbit coupling.", "The remaining notes are on the crystal's structure and ground state.", "r²SCAN+U can choose the wrong magnetic order, or give one to a crystal that really has none."], "caution": "The crystal's structure or ground state is in some doubt; see the notes after the results.", "values": {"mean_charges_e": {"Ce": 1.84, "Pu": 1.91, "O": -1.42}, "mean_basin_volumes_Å3": {"Ce": 24.6, "Pu": 19.2, "O": 15.8}}, "structure": {"origin_choice": 2, "cell": {"a": 10.03}, "sites": [["Ce", "8a", 0.125, 0.125, 0.125], ["Pu", "16d", 0.5, 0.5, 0.5], ["O", "32e", 0.2609, 0.2609, 0.2609]], "relaxed_in": "r²SCAN+U (U = 1 eV on Ce and 1 eV on Pu)", "starting_structure": "a calculated one from the Open Quantum Materials Database"}, "ground_state": {"method": "r²SCAN+U", "program": "our DFT code", "energy_above_hull_meV_per_atom": 145, "magnetic_order": "ferromagnetic"}, "notes_on_the_results": {"notes": ["The remaining notes are on the crystal's structure and ground state.", "The lowest calculated mixture of competing phases rests on the fitted energy of Pu, with which that metal's compounds can be off by 1 eV for each of its atoms. Alloys and other metal-rich compounds of Pu are left out in r²SCAN+U, and one of them might lower the mixture.", "The ground state's moments on plutonium are the spins alone, without the orbital moments that spin–orbit coupling brings. The real moments on plutonium, and their order, may be quite different, or they may vanish.", "An order of the f orbitals strains the crystal by up to 0.3% and shifts atoms by up to 0.04 Å, which is averaged out in the structure that is given.", "The crystal comes out as a metal with its U, which suits insulators: a U favours moments, and an order of charges or orbitals that would open a gap can be missed."]}, "run_times": {"this_property": ["Our DFT code, r²SCAN+U single point with Bader charges (14 atoms, 7×7×7 k-mesh, spin-polarised): 4.6 min on 16 vCPUs (Intel Xeon)."]}}